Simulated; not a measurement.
{"material": "amorphous SiO₂/largely crystalline HfO₂ with an oxide layer of 50% Sr and 50% Zr", "family": "dipole layers between amorphous silica and largely crystalline hafnia", "design": {"dopant": "Zr", "codopant": "Sr", "share": 50}, "added_cations_1e14_per_cm2": {"Sr": 3.63, "Zr": 3.63}, "method": "Learned potentials made this structure. NEP89 quenched the two films, and PET-MAD relaxed them, and then, with every mass set to 25 u, melted the middle of the stack at 5000 K, held it at 3200 K for 4.5 ps, cooled it to 1400 K in 9 ps and then to 100 K, and relaxed it. r²SCAN at 500 eV (PAW, Γ point, dipole correction) then relaxed it for up to 12 steps, towards 0.12 eV/Å. Atoms tagged 0 stayed where the potentials put them, and those tagged 2 moved as one body. The undoped stacks' and crystalline oxides' values were calculated beforehand in the DFT code, with the same PAW files. A threshold shift is the vacuum step of a blank, which is the same stack with a layer of HfO₂, less this stack's.", "check_against_measurements": "This method missed its check: for six elements, differences between mean shifts were 0.32 V off, where 0.25 was allowed and predicting no change gives 0.44. That supports a large change's direction, and not its size. The other quantities are unchecked. Measured with Sr alone, in other stacks: the most negative of five caps of unknown dose (Kirsch et al., Applied Physics Letters, 2008), whose shifts were 0.25 to 0.6 V in size (Sivasubramani et al., VLSI Symposium 2007). No measured shift was compared for Zr.", "limits": "There is no silicon channel, gate metal or fixed charge, and the layer was put at the interface by hand. The potentials have no explicit long-range electrostatics. PET-MAD's energies favour large dipoles more than r²SCAN's do, so it probably exaggerates differences between layers. The slab's free faces can set its gap. The melt's height is fixed by an assumed volume for each oxide, which the added thickness mostly repeats.", "note": "This is one small glass. Its step scatters from glass to glass by 0.6 to 1.2 V, depending on the layer, so only the mean of many is a prediction. A state's shares are as the DFT code divides it among the atoms, and another division would give other shares.", "zero_of_the_shifts": "The blank only adds HfO₂ to HfO₂, which should shift nothing, yet its vacuum step lies 0.26 ± 0.05 V from that of the stack with no layer, for an unknown cause. So the zero of these shifts is unsure by about that much, and those from the blank were mostly more negative than the measured ones.", "threshold_shift_of_all_cells_V": {"mean": -0.602, "standard_error": 0.078, "cells": 128, "mean_from_the_stack_with_no_layer": -0.338}, "r2SCAN": {"vacuum_step_hafnia_less_silica_eV": -1.139, "slab_gap_eV": 4.354, "highest_filled_state_shares": {"O": 0.96, "Si": 0.0, "Hf": 0.04, "Sr": 0.0, "Zr": 0.0}, "lowest_empty_state_shares": {"O": 0.48, "Si": 0.0, "Hf": 0.44, "Sr": 0.03, "Zr": 0.04}, "threshold_shift_V": -0.719, "largest_force_left_eV_per_angstrom": 0.087, "dopants": {"Sr": {"effective_coordination_number": 5.33, "oxygen_bond_angstrom": 2.573, "share_of_its_oxygens_on_Si": 0.29, "share_of_its_oxygens_on_Hf": 0.75}, "Zr": {"effective_coordination_number": 5.34, "oxygen_bond_angstrom": 2.081, "share_of_its_oxygens_on_Si": 0.39, "share_of_its_oxygens_on_Hf": 0.61}}, "Si_O_Si_bridges": 44, "oxygens_on_one_Si": 9, "O_O_bonds": 0}, "structure_from_the_learned_potentials": {"cell_angstrom": [10.5, 10.5, 29.0], "elements": "O O Si O Si O O O O O Si Si O O O O O O O Si O O Si O O O O O Si O O O O Si O Si O Si O O Si O O O Si O O O Si O Si Si Si Si Si O O O O O O O O O Si Si Si Si O Si O Si Hf O O O Hf Hf O O O O O O Hf Hf O O O O O O O O O O O O O O O Hf Hf O O Hf Hf O O Hf Hf O O O Hf O O Hf Hf Hf O Hf O O O O O Hf O O Hf Hf O Hf O O O O Hf Hf O O Hf Hf O O O O O Sr O O Zr Zr Sr Zr Sr O Zr O O O O Sr", "tags": "00010011011110000011101100110101000001010110010010111111110011111000000011221221212122212111122122222211211112222122112211212112221121111212111211111111111111111111", "positions_angstrom": [[3.497, 2.172, 6.171], [4.709, 10.22, 8.498], [0.591, 2.062, 8.532], [7.365, 2.53, 9.123], [2.102, 1.363, 6.181], [1.678, 7.81, 5.073], [0.792, 2.077, 10.142], [5.353, 2.458, 12.914], [9.574, 1.588, 8.189], [8.644, 0.723, 10.521], [6.827, 3.946, 9.597], [8.664, 5.699, 11.356], [5.538, 3.983, 10.556], [1.025, 2.388, 5.515], [9.637, 4.157, 6.264], [4.038, 8.484, 5.725], [7.383, 0.137, 8.14], [5.687, 0.768, 6.331], [3.584, 8.155, 12.387], [4.098, 4.369, 11.196], [9.757, 6.578, 10.502], [10.448, 8.305, 8.806], [4.487, 1.029, 9.482], [8.094, 4.598, 10.364], [1.365, 6.654, 7.453], [8.922, 6.267, 7.884], [7.79, 7.999, 9.58], [2.398, 7.791, 9.734], [2.509, 8.99, 5.831], [6.184, 8.908, 11.691], [2.26, 10.498, 5.306], [3.036, 1.052, 10.093], [4.19, 7.248, 8.101], [8.236, 1.189, 9.008], [9.948, 6.637, 5.538], [6.011, 10.142, 7.472], [7.526, 5.428, 5.844], [3.85, 6.908, 9.62], [5.747, 3.474, 6.245], [3.329, 3.977, 17.686], [4.978, 2.168, 6.785], [7.096, 4.254, 14.163], [9.31, 5.109, 12.7], [4.911, 2.234, 8.428], [9.001, 5.64, 6.392], [4.737, 10.458, 13.053], [5.216, 6.1, 6.205], [1.629, 1.094, 7.729], [8.529, 3.879, 13.541], [0.963, 3.523, 7.892], [5.001, 8.897, 12.823], [9.194, 7.285, 9.112], [5.708, 1.031, 12.314], [2.019, 1.838, 11.259], [6.703, 7.706, 10.783], [3.399, 5.473, 10.186], [4.395, 5.105, 12.659], [1.965, 0.386, 12.161], [6.573, 4.87, 8.298], [2.074, 9.091, 7.383], [7.204, 0.59, 12.73], [5.568, 1.01, 10.694], [8.566, 2.678, 12.452], [5.371, 8.008, 14.124], [8.627, 1.074, 12.134], [6.244, 4.941, 6.691], [4.938, 7.596, 6.733], [1.471, 7.997, 8.379], [6.199, 8.6, 7.005], [1.042, 6.544, 5.854], [1.518, 5.007, 5.57], [0.704, 3.779, 6.29], [9.719, 10.327, 19.424], [4.417, 0.008, 20.175], [6.317, 6.557, 22.112], [9.817, 4.034, 21.922], [5.292, 2.978, 18.065], [8.066, 5.442, 22.404], [8.062, 9.321, 23.858], [8.671, 7.417, 16.916], [6.316, 4.033, 21.92], [4.946, 2.697, 16.08], [2.816, 6.556, 22.114], [0.693, 6.771, 17.154], [4.566, 5.443, 22.404], [1.065, 0.194, 22.39], [8.069, 6.882, 23.924], [3.039, 3.306, 14.343], [9.815, 1.314, 22.104], [6.338, 1.328, 18.345], [8.286, 5.668, 20.137], [3.162, 1.135, 17.734], [1.548, 2.886, 19.626], [4.564, 9.322, 23.862], [4.566, 6.881, 23.927], [4.178, 2.81, 19.779], [6.313, 9.285, 21.908], [4.564, 4.068, 23.873], [9.816, 6.56, 22.102], [4.564, 1.626, 23.919], [9.816, 9.288, 21.906], [6.317, 8.032, 23.495], [2.704, 2.522, 16.166], [5.082, 9.458, 17.36], [2.816, 9.283, 21.908], [6.06, 9.993, 19.148], [10.189, 3.614, 19.868], [1.743, 9.288, 17.627], [7.881, 10.296, 20.131], [1.065, 5.442, 22.403], [9.816, 8.03, 23.489], [1.067, 4.068, 23.875], [1.065, 1.626, 23.921], [9.533, 1.891, 19.243], [2.816, 8.031, 23.495], [2.815, 1.309, 22.103], [9.737, 4.457, 18.164], [1.048, 0.69, 13.958], [9.816, 2.776, 23.502], [6.315, 2.775, 23.5], [9.601, 3.708, 14.722], [9.541, 6.483, 18.384], [8.064, 4.068, 23.876], [6.36, 7.826, 18.985], [2.814, 4.032, 21.919], [6.269, 4.738, 18.197], [2.89, 0.557, 15.144], [4.564, 0.193, 22.388], [1.061, 6.881, 23.924], [6.315, 1.309, 22.106], [3.297, 9.678, 16.496], [2.895, 4.551, 19.665], [8.065, 1.626, 23.923], [2.83, 1.272, 19.675], [1.158, 0.136, 20.22], [3.043, 3.184, 11.337], [1.032, 5.366, 20.243], [1.064, 9.321, 23.861], [2.54, 5.932, 16.733], [8.065, 0.196, 22.389], [2.999, 6.329, 18.573], [4.386, 5.543, 15.424], [6.364, 6.034, 19.713], [2.816, 2.775, 23.498], [9.799, 0.316, 12.924], [1.075, 2.536, 12.712], [1.502, 4.34, 16.048], [3.078, 7.733, 15.724], [10.115, 8.272, 19.137], [6.196, 7.377, 16.394], [0.613, 9.36, 14.84], [5.306, 7.112, 10.268], [0.02, 8.749, 16.641], [5.098, 3.767, 14.336], [9.274, 2.376, 16.814], [1.073, 4.07, 14.04], [1.222, 8.583, 11.867], [9.551, 10.343, 17.42], [3.63, 6.672, 13.878], [1.756, 5.979, 13.652], [0.821, 1.963, 15.514], [4.562, 5.489, 20.376], [7.449, 6.676, 11.782], [1.965, 8.074, 19.868]]}, "structure_after_r2SCAN": {"cell_angstrom": [10.5, 10.5, 29.0], "elements": "O O Si O Si O O O O O Si Si O O O O O O O Si O O Si O O O O O Si O O O O Si O Si O Si O O Si O O O Si O O O Si O Si Si Si Si Si O O O O O O O O O Si Si Si Si O Si O Si Hf O O O Hf Hf O O O O O O Hf Hf O O O O O O O O O O O O O O O Hf Hf O O Hf Hf O O Hf Hf O O O Hf O O Hf Hf Hf O Hf O O O O O Hf O O Hf Hf O Hf O O O O Hf Hf O O Hf Hf O O O O O Sr O O Zr Zr Sr Zr Sr O Zr O O O O Sr", "tags": "00010011011110000011101100110101000001010110010010111111110011111000000011221221212122212111122122222211211112222122112211212112221121111212111211111111111111111111", "positions_angstrom": [[3.497, 2.172, 6.171], [4.709, 10.22, 8.498], [0.591, 2.062, 8.532], [7.382, 2.535, 9.122], [2.102, 1.363, 6.181], [1.678, 7.81, 5.073], [0.798, 2.06, 10.131], [5.46, 2.462, 12.802], [9.574, 1.588, 8.189], [8.651, 0.691, 10.504], [6.819, 3.94, 9.587], [8.662, 5.708, 11.35], [5.508, 3.939, 10.498], [1.025, 2.388, 5.515], [9.637, 4.157, 6.264], [4.038, 8.484, 5.725], [7.383, 0.137, 8.14], [5.687, 0.768, 6.331], [3.587, 8.149, 12.292], [4.082, 4.341, 11.139], [9.76, 6.575, 10.492], [10.448, 8.305, 8.806], [4.507, 1.026, 9.471], [8.058, 4.608, 10.382], [1.365, 6.654, 7.453], [8.922, 6.267, 7.884], [7.789, 7.982, 9.548], [2.392, 7.771, 9.73], [2.509, 8.99, 5.831], [6.158, 8.931, 11.558], [2.26, 10.498, 5.306], [3.064, 1.056, 10.082], [4.19, 7.248, 8.101], [8.236, 1.189, 9.008], [9.948, 6.637, 5.538], [6.011, 10.142, 7.472], [7.526, 5.428, 5.844], [3.841, 6.885, 9.611], [5.747, 3.474, 6.245], [3.494, 3.862, 17.499], [4.978, 2.168, 6.785], [7.182, 4.255, 14.13], [9.345, 5.094, 12.662], [4.911, 2.234, 8.428], [9.001, 5.64, 6.392], [4.748, 10.463, 12.976], [5.216, 6.1, 6.205], [1.629, 1.094, 7.729], [8.6, 3.847, 13.499], [0.963, 3.523, 7.892], [4.997, 8.907, 12.708], [9.201, 7.283, 9.1], [5.76, 1.01, 12.256], [2.024, 1.794, 11.235], [6.698, 7.679, 10.736], [3.369, 5.442, 10.137], [4.436, 5.08, 12.578], [1.946, 0.298, 12.069], [6.573, 4.87, 8.298], [2.074, 9.091, 7.383], [7.235, 0.534, 12.717], [5.626, 0.991, 10.642], [8.595, 2.641, 12.417], [5.415, 8.002, 13.982], [8.651, 1.034, 12.112], [6.244, 4.941, 6.691], [4.938, 7.596, 6.733], [1.471, 7.997, 8.379], [6.199, 8.6, 7.005], [1.042, 6.544, 5.854], [1.518, 5.007, 5.57], [0.704, 3.779, 6.29], [9.893, 10.167, 19.213], [4.61, -0.134, 19.944], [6.497, 6.411, 21.88], [9.997, 3.888, 21.691], [5.454, 2.834, 17.868], [8.246, 5.296, 22.173], [8.242, 9.175, 23.626], [8.862, 7.271, 16.7], [6.496, 3.887, 21.689], [5.069, 2.587, 15.894], [2.996, 6.411, 21.882], [0.874, 6.655, 17.015], [4.746, 5.297, 22.172], [1.245, 0.048, 22.158], [8.249, 6.736, 23.693], [3.121, 3.238, 14.227], [9.995, 1.168, 21.872], [6.54, 1.203, 18.101], [8.458, 5.532, 19.912], [3.356, 1.012, 17.544], [1.726, 2.742, 19.398], [4.744, 9.176, 23.63], [4.746, 6.736, 23.696], [4.353, 2.666, 19.576], [6.493, 9.139, 21.677], [4.744, 3.922, 23.642], [9.996, 6.414, 21.871], [4.744, 1.48, 23.687], [9.996, 9.142, 21.675], [6.497, 7.886, 23.263], [2.795, 2.422, 16.028], [5.249, 9.334, 17.152], [2.996, 9.137, 21.676], [6.248, 9.862, 18.92], [10.364, 3.462, 19.637], [1.885, 9.198, 17.442], [8.058, 10.166, 19.915], [1.245, 5.296, 22.171], [9.996, 7.884, 23.258], [1.247, 3.922, 23.643], [1.245, 1.48, 23.689], [9.721, 1.733, 19.034], [2.996, 7.885, 23.263], [2.995, 1.163, 21.871], [9.884, 4.301, 17.95], [1.102, 0.606, 13.887], [9.996, 2.63, 23.27], [6.495, 2.629, 23.269], [9.696, 3.634, 14.646], [9.706, 6.331, 18.187], [8.244, 3.922, 23.645], [6.564, 7.691, 18.752], [2.994, 3.887, 21.687], [6.444, 4.578, 17.987], [2.954, 0.458, 14.992], [4.744, 0.047, 22.157], [1.241, 6.735, 23.693], [6.495, 1.164, 21.874], [3.447, 9.601, 16.334], [3.072, 4.412, 19.47], [8.245, 1.48, 23.691], [3.005, 1.132, 19.482], [1.336, -0.01, 19.998], [3.032, 3.165, 11.326], [1.197, 5.222, 20.014], [1.244, 9.175, 23.629], [2.714, 5.829, 16.586], [8.245, 0.05, 22.157], [3.197, 6.215, 18.409], [4.501, 5.52, 15.287], [6.538, 5.9, 19.485], [2.996, 2.629, 23.267], [9.809, 0.262, 12.899], [1.11, 2.446, 12.674], [1.627, 4.271, 15.916], [3.136, 7.659, 15.567], [10.274, 8.126, 18.932], [6.42, 7.285, 16.148], [0.699, 9.194, 14.607], [5.314, 7.019, 10.26], [0.174, 8.592, 16.446], [5.175, 3.743, 14.236], [9.274, 2.183, 16.66], [1.157, 4.033, 13.949], [1.128, 8.473, 11.914], [9.668, 10.166, 17.218], [3.676, 6.659, 13.752], [1.81, 5.935, 13.507], [0.9, 1.87, 15.45], [4.755, 5.34, 20.152], [7.475, 6.716, 11.79], [2.117, 7.939, 19.661]]}, "run_times": ["melt and quench of 2 cells with the learned potential PET-MAD, 64 runs (164 atoms): 3,184 to 4,962 s each on 4 vCPUs (AMD EPYC, Intel Xeon).", "r²SCAN relaxation, 128 runs (164 atoms): 120 to 1,260 s each on 16 vCPUs (AMD EPYC, Intel Xeon).", "HSE06 single point, 4 runs (164 atoms): 461 to 1,024 s each on 16 vCPUs (AMD EPYC, Intel Xeon)."]}